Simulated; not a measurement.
{"formula": "Cs3Cd2Br2Cl5", "space_group": "I4/mmm", "property": "refractive index and optical absorption", "method": {"name": "r²SCAN+rVV10 by independent particles, moved to HSE06's gap, without excitons, local fields, phonons or spin–orbit coupling", "program": "dft", "known_error": "In our tests on 54 crystals with direct gaps over 1.2 eV, it missed the refractive index measured below the gap by 3% on average, while Abbe numbers were about a quarter too high, and absorption near the edge was often only half the measured."}, "notes": ["The onsets share the error of HSE06's gap. In our tests on 31 oxides and halides of Zn, Cd, Ga, In, Ge, Sn or Sb, HSE06's gap was nearly always narrower than the measured one, by 0.55 eV on average.", "The remaining notes are on the crystal's structure and ground state.", "The gap of a halide in r²SCAN+rVV10 is typically 25 to 35% too narrow, by our tests."], "caution": "Some of these results are doubtful; see the notes after them.", "values": {"refractive_index_at_long_wavelengths": 1.77, "electronic_permittivity": 3.14, "refractive_index_at_589_nm": 1.81, "refractive_index_at_589_nm_by_polarisation": {"across c": 1.8, "along c": 1.82}, "birefringence_at_long_wavelengths": 0.021, "birefringence_at_589_nm": 0.024, "abbe_number": 31, "onset_of_direct_absorption_at_1_per_μm_eV": 4.04, "onset_above_band_gap_eV": 0.44, "onset_of_direct_absorption_at_10_per_μm_eV": 5.7, "direct_absorption_at_589_nm_per_μm": 0, "efficiency_of_an_ideal_solar_cell_0.5_μm_thick_by_direct_absorption_percent": 0.0}, "structure": {"cell": {"a": 5.259, "c": 27.724}, "sites": [["Cs", "2a", 0, 0, 0], ["Cs", "4e", 0, 0, 0.1773], ["Cd", "4e", 0, 0, 0.405], ["Br", "4e", 0, 0, 0.3071], ["Cl", "2b", 0, 0, 0.5], ["Cl", "8g", 0, 0.5, 0.0912]], "relaxed_in": "r²SCAN+rVV10", "starting_structure": "a calculated one from the Alexandria database"}, "ground_state": {"method": "r²SCAN+rVV10", "program": "dft", "energy_above_hull_meV_per_atom": 0, "magnetic_order": "none"}, "notes_on_the_results": {"notes": ["Every transition is moved up by 0.69 eV, which makes the least direct gap 3.88 eV, as in HSE06. The band gap in HSE06 is 3.60 eV, and without phonons nothing is absorbed between the two.", "The transition across r²SCAN+rVV10's least direct gap, at Γ, is weak: its Kane energy 2|p|²/m is 0.79 eV, as a mean over polarisations (1.2 across c and 0.00 along c). That is summed over the 2 transitions within about 0.03 eV of the lowest. The first transition at that point whose mean Kane energy is 1 eV or more lies 0.20 eV higher.", "Some polarisation reaches 1 per μm at 3.96 eV, and at 4.06 eV all of them do, a spread of 0.10 eV. By axis, it is first reached at 3.96 eV across c and 4.06 eV along c.", "Up to 11 eV, the mean ε₂, smoothed by 0.1 eV, has peaks of 3.4 at 7.6 eV and 3.9 at 9.6 eV.", "Spin–orbit coupling, which is left out, narrows the band gap by 0.05 eV, and may move the onsets by as much."]}, "run_times": {"this_property": ["HSE06 single point with band energies (12 atoms, 25 k-points, bands at 4 k-points): 18 s on 16 vCPUs (Intel Xeon).", "r²SCAN+rVV10 single point with independent-particle optics (12 atoms, 49 k-points, 125 bands, k·p interpolation between the k-points): 88 s on 4 vCPUs (Intel Xeon).", "r²SCAN+rVV10 single point with independent-particle optics (12 atoms, 49 k-points, 1 k-point for the optics, 28 empty bands): 55 s on 4 vCPUs (Intel Xeon).", "Together these used 14 vCPU-minutes."]}}